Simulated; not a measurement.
{"formula": "Ba3Ga2Si2", "space_group": "Immm", "property": "electric field gradients and quadrupole couplings", "method": {"name": "r²SCAN", "program": "dft", "known_error": "In our tests on 74 crystals, 83 quadrupole couplings of various elements lay typically 10% from the measured ones, and within 25% four times in five, though small ones can be far off."}, "notes": ["The gradients are for atoms at rest. Vzz is the tensor's principal value of largest size. A coupling is the size of eQVzz/h, for the isotope's tabulated quadrupole moment Q (Stone, IAEA, INDC(NDS)-0833, 2021). A site's number counts its element's sites in the structure's order."], "caution": "Some of these results are doubtful; see the notes after them.", "structure": {"cell": {"a": 4.266, "b": 5.085, "c": 19.754}, "sites": [["Ba", "2a", 0, 0, 0], ["Ba", "4j", 0.5, 0, 0.183], ["Ga", "4i", 0, 0, 0.4371], ["Si", "4j", 0.5, 0, 0.3685]], "relaxed_in": "r²SCAN", "starting_structure": "a calculated one, made by putting other elements into a structure from the Materials Project or the Crystallography Open Database and relaxing it with the learned potential PET-OMat"}, "values": {"sites": {"Ba1": {"Vzz_1e21_V_per_m2": 5.16, "asymmetry": 0.13, "isotope": "137Ba", "quadrupole_coupling_size_MHz": 29.4, "highest_NQR_line_MHz": 14.8}, "Ba2": {"Vzz_1e21_V_per_m2": -2.01, "asymmetry": 0.29, "isotope": "137Ba", "quadrupole_coupling_size_MHz": 11.5, "highest_NQR_line_MHz": 5.83}, "Ga": {"Vzz_1e21_V_per_m2": 2.78, "asymmetry": 0.7, "Vzz_axis": "along b", "isotope": "69Ga", "quadrupole_coupling_size_MHz": 11.5, "highest_NQR_line_MHz": 6.19}, "Si": {"Vzz_1e21_V_per_m2": 1.88, "asymmetry": 0.75}}}, "ground_state": {"method": "r²SCAN", "program": "dft", "energy_above_hull_meV_per_atom": 0, "magnetic_order": "none"}, "notes_on_the_results": {"notes": ["By Löwdin's projections, Ga's p orbital along the axis of Vzz holds 0.78 electrons, and the two across it 0.73 each on average. These counts move charge from anions to cations, so they compare only between sites with like neighbours, and to about 0.03 electron. In our tests an imbalance of under 0.2 electron followed the gradient poorly.", "At Ba1, Ba2 and Si, a coarser mesh of k-points may change the gradient by up to a quarter, or by 0.04 × 10²¹ V/m² where it is small."]}, "run_times": {"this_property": ["r²SCAN single point with electric field gradients, 2 runs (7 atoms): 11 s (1,125 k-points) and 18 s (2,160 k-points) on 16 vCPUs (AMD EPYC).", "r²SCAN single point (7 atoms, 480 k-points): 21 s on 4 vCPUs (AMD EPYC).", "Together these used 9.1 vCPU-minutes."]}}